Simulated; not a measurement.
{"defect": "a vacancy of O", "place": "1.3 Å into the amorphous Al₂O₃ from interface 1, orthorhombic Hf₀.₅Zr₀.₅O₂(100) under amorphous Al₂O₃", "stack": "orthorhombic Hf₀.₅Zr₀.₅O₂(100) on amorphous Al₂O₃", "series": ["the vacancy at site 223 in a stack of orthorhombic Hf₀.₅Zr₀.₅O₂(100) on amorphous Al₂O₃, and in stacks of the same bonding, by the share of Zr among Hf and Zr", "the O vacancy in a stack of orthorhombic Hf₀.₅Zr₀.₅O₂(100) on amorphous Al₂O₃, by its depth at interface 1, orthorhombic Hf₀.₅Zr₀.₅O₂(100) under amorphous Al₂O₃"], "model": "The clean cell has 285 atoms and is 11.3 × 11.3 Å in the plane. It repeats 13 Å of orthorhombic Hf₀.₅Zr₀.₅O₂ and 11 Å of amorphous Al₂O₃, with no vacuum. The periodic stack has 13 Å of orthorhombic Hf₀.₅Zr₀.₅O₂(100), at its own lattice, and 11 Å of amorphous Al₂O₃, with two abrupt interfaces and no hydrogen. The crystal's longest axis is normal to the interfaces, so it is polarised along them, and not across them. The glass was melted and quenched between the crystal's faces, with springs to keep the crystal whole, on the learned potential NEP89, and then annealed on the learned potential PET-MAD, while a restraint kept the layers from polarising along the normal. This one was chosen from 8 that r²SCAN relaxed, by their energies, gaps, built-in fields and odd coordinations. It was made with Hf, of which Zr then replaced half, in an ordered pattern. r²SCAN aged it by keeping whichever of 322 local disturbances lowered it, and relaxed its atoms and its period. The disorder of so small a cell leaves a built-in field of about 0.3 V/nm in the orthorhombic Hf₀.₅Zr₀.₅O₂, in r²SCAN. It is one model of many possible local structures.", "method": "Plane-wave PAW DFT in our DFT code, with waves that fade out about a cutoff of 510 eV and end at 561, the one k-point (¼, ¼, ¼) and 0.01 eV of Gaussian smearing. The meta-GGA r²SCAN and the screened hybrid HSE06 each relaxed all the atoms, at a fixed lattice. The learned potential PET-MAD, which knows no charge, relaxed 46 starts near this site and proposed 12 forms. Rough neutral single points, and then the relaxed states' orbitals, suggested which charges could be stable with the Fermi level between about 0.0 and 5.8 eV on HSE06's scale below. No charge past ±4 was tried, nor past ±2 in a cell that differs from the clean one only by an O atom or an added H. r²SCAN relaxed the likeliest forms, and some that were built by rule, with the charge +2, +1 or 0. In each charge that it held, it also relaxed any new form among the lowest two that another learned potential found from those forms and 32 or more distortions. That search had two rounds, whose starts and forms are counted together, repeats included. The second had more and other distortions, and handed up to twice as many forms to r²SCAN. HSE06 relaxed the lowest of them and further starts, with the charge +2, +1 or 0. Each charge's lowest state was then solved again, in every functional, with a free spin and a search for lower electronic states. A charge counts only if it stays at the defect. Its periodic images are removed by this study's own solution of Komsa and Pasquarello's model, with a Gaussian charge and a fitted dipole between layers of calculated permittivity, lined up at the far atoms. As a check, HSE06 relaxed each state again in a cell of twice the area, without that search. A layer's band edges are calculated apart, in the same functional on a k-mesh, and lined up by the potential at its inner atoms. They are the bulk material's, and lack a thin layer's confinement, though a monolayer's are those of the lone sheet. A crystal's have r²SCAN's shift from spin–orbit coupling, which nothing else has, and a glass's lie in the tails of its bands. No energy has vibrations or temperature.", "known_errors": "Against 10 measured levels of dangling bonds at Si and SiC under SiO₂, HSE06 was 0.58 eV off on average (28% of the gap). That failed our check, as it did no better between like cases than predicting no change. On Si its +1/0 levels were on average 0.31 eV too low (28%), and its 0/−1 levels 0.13 eV too high (12%). On SiC those of a C adatom over a second-layer C, which may not be the measured centre, were 2.01 eV too high (62%). Against 46 measured levels of main-group defects in bulk crystals, placed in the middle of such stacks' channels, HSE06 gave a value for 43, and was 0.13 eV off on average (7% of the gap). That missed our marks, but beat predicting no change between like cases. Against 24 measured levels of transition metals placed likewise, HSE06 was 0.18 eV off on average (13% of the gap). That passed our check. Against 9 measured levels in insulators, which are less surely assigned, HSE06 gave a value for 7, and was 0.54 eV off on average (8% of the insulator's calculated gap), mostly too low. That missed our marks, but beat predicting no change between like cases. Against 36 measured valence offsets at insulators, HSE06 was 0.73 eV off on average (36% of their size), mostly too low. That missed our marks, but beat predicting no change between like cases. HSE06's isotropic hyperfine couplings were a median of 22% from 9 measured ones. That missed our marks, but beat predicting no change between like cases. A 4×4 k-mesh moved r²SCAN's formation energies of seven defects by up to 0.03 eV (about 1%) in a stack on Si that is 12 Å wide, and a Si vacancy's by 0.18 eV (about 5%) in one of 11 Å. The search for forms had one round unless the method says two, and it can miss a lower one, above all in a glass. After one round, a harder search put some charge over 0.1 eV lower in r²SCAN in 18 of 70 random defects, by 0.55 eV on average (19% of those formation energies) and up to 1.3. After two, a third round did so in 8 of 50 others, by 0.47 eV on average (23% of those formation energies) and up to 1.0. A state with fewer than two unpaired electrons had our DFT code's light search for lower electronic states, and its standard one lowered none of 180 such states. In 139 defects, VASP's r²SCAN levels on the same structures differed by 0.02 eV on average (0.8% of the first layer's HSE06 gap).", "notes": ["In HSE06 these atoms have left their sites in the clean stack, by up to 1.9 Å: in charge +2, Al172. The energies and levels of such a charge include that rearrangement.", "In charge +2 the atoms ended in different forms in HSE06 and r²SCAN, so part of their difference is one of structure.", "A cell of twice the area moves HSE06's energy of charge +2 by -0.24 eV, so the values aren't converged to better than that.", "In a cell of twice the area, charge +2 relaxed to other bonds, which is part of its change there.", "No vacancy was annealed. An ionic glass can close up around an ionised one, so charge +2 may reach lower forms, which would raise its levels. In two bulk cells of amorphous IGZO, anneals gained 0.5 to 0.9 eV, though much of that may have been the glass's own ageing.", "In HSE06 the valence band of amorphous Al₂O₃ reaches into the gap of orthorhombic Hf₀.₅Zr₀.₅O₂, to 0.38 eV, so a level or a Fermi level under that lies in that band."], "conventions": "Edges, levels and orbitals count from each functional's own valence edge of orthorhombic Hf₀.₅Zr₀.₅O₂, where that layer comes nearest to the defect. A formation energy has the Fermi level there, and exchanges atoms with O₂ molecules. Atoms keep their numbers in the clean stack. The near atoms' places count from the defect's centre, with z across the layers. Each is at its periodic image nearest that, so a bond may cross the cell's edge. An IAO charge is an atom's charge in our DFT code's intrinsic atomic orbitals. A distortion includes any shift of whole layers against each other, which so small a cell can exaggerate.", "the_site_in_the_clean_stack_in_HSE06": {"atoms": [{"atom": "O223", "bonds_angstrom": ["Al 1.764", "Al 1.812", "Al 2.007"], "bond_angles_degrees": [95.2, 123.1, 130.3], "iao_charge": -0.89}], "distances_between_its_neighbours_angstrom": [2.82, 3.25, 3.32]}, "band_edges_eV": {"HSE06": {"orthorhombic Hf₀.₅Zr₀.₅O₂": {"valence": 0.0, "conduction": 5.57}, "amorphous Al₂O₃": {"valence": 0.38, "conduction": 5.82}}, "HISS": {"orthorhombic Hf₀.₅Zr₀.₅O₂": {"valence": 0.0, "conduction": 6.44}, "amorphous Al₂O₃": {"valence": 0.38, "conduction": 6.89}}, "TASK": {"orthorhombic Hf₀.₅Zr₀.₅O₂": {"valence": 0.0, "conduction": 5.2}, "amorphous Al₂O₃": {"valence": 0.48, "conduction": 6.6}}, "r²SCAN": {"orthorhombic Hf₀.₅Zr₀.₅O₂": {"valence": 0.0, "conduction": 4.45}, "amorphous Al₂O₃": {"valence": 0.47, "conduction": 4.84}}, "G₀W₀ from HSE06, in the bulk crystal, on HSE06's scale, with no like correction to the defect's levels": {"known_error": "G₀W₀'s edges aren't shown to be better than the hybrids'. It has no vertex terms or vibrations, its gap of Si is 1.41 eV, or 26% over the 1.12 measured at room temperature, and a start from r²SCAN made seven crystals' gaps 6 to 15% narrower.", "orthorhombic Hf₀.₅Zr₀.₅O₂": {"valence": -0.77, "conduction": 5.62}}}, "lowest held charges as the Fermi level rises through the gap of orthorhombic Hf₀.₅Zr₀.₅O₂": {"HSE06": ["+2", "0"], "HISS": ["+2", "0"], "TASK": ["+2", "0"], "r²SCAN": ["+2", "0"]}, "charge_transition_levels": [{"charges": "+2/+1", "eV": {"HSE06": 4.41, "HISS": 5.19, "TASK": 3.11, "r²SCAN": 3.35}, "against orthorhombic Hf₀.₅Zr₀.₅O₂": {"in the gap": ["HSE06", "HISS", "TASK", "r²SCAN"]}, "in_HSE06": {"both_charges_can_be_the_lowest": false, "mass_weighted_distortion_angstrom_root_u": 17.4, "note": "The two charges differ in their bonds, so the distortion and any relaxation energy include that rebonding, which may have a barrier.", "from the edges of orthorhombic Hf₀.₅Zr₀.₅O₂, eV": {"over_valence": 4.41, "under_conduction": 1.16}, "from the edges of amorphous Al₂O₃, eV": {"over_valence": 4.03, "under_conduction": 1.41}, "at the fixed atoms of charge +1": {"vertical_level_eV": 1.64, "relaxation_energy_eV": 2.77}, "eV in a cell of twice the area": 4.56}}, {"charges": "+2/0", "eV": {"HSE06": 3.87, "HISS": 4.6, "TASK": 3.08, "r²SCAN": 3.0}, "against orthorhombic Hf₀.₅Zr₀.₅O₂": {"in the gap": ["HSE06", "HISS", "TASK", "r²SCAN"]}, "in_HSE06": {"both_charges_can_be_the_lowest": true, "mass_weighted_distortion_angstrom_root_u": 19.5, "note": "The two charges differ in their bonds, so the distortion and any relaxation energy include that rebonding, which may have a barrier.", "from the edges of orthorhombic Hf₀.₅Zr₀.₅O₂, eV": {"over_valence": 3.87, "under_conduction": 1.7}, "from the edges of amorphous Al₂O₃, eV": {"over_valence": 3.49, "under_conduction": 1.95}, "eV in a cell of twice the area": 3.99}}, {"charges": "+1/0", "eV": {"HSE06": 3.33, "HISS": 4.02, "TASK": 3.05, "r²SCAN": 2.65}, "against orthorhombic Hf₀.₅Zr₀.₅O₂": {"in the gap": ["HSE06", "HISS", "TASK", "r²SCAN"]}, "in_HSE06": {"both_charges_can_be_the_lowest": false, "mass_weighted_distortion_angstrom_root_u": 6.6, "note": "The two charges differ in their bonds, so the distortion and any relaxation energy include that rebonding, which may have a barrier.", "from the edges of orthorhombic Hf₀.₅Zr₀.₅O₂, eV": {"over_valence": 3.33, "under_conduction": 2.24}, "from the edges of amorphous Al₂O₃, eV": {"over_valence": 2.95, "under_conduction": 2.49}, "at the fixed atoms of charge +1": {"vertical_level_eV": 5.13, "relaxation_energy_eV": 1.8}, "at the fixed atoms of charge 0": {"vertical_level_eV": 1.39, "relaxation_energy_eV": 1.94}, "eV in a cell of twice the area": 3.41}}], "U = E(q+1) + E(q−1) − 2E(q), in eV, by q": {"+1": {"HSE06": -1.08, "HISS": -1.17, "TASK": -0.06, "r²SCAN": -0.7}}, "charge_states": [{"charge": "+2", "formation_energy_eV": {"HSE06": -1.29, "HISS": -2.29, "r²SCAN": 0.75}, "in_HSE06": {"net_spin_moment_mu_B": 0, "atoms": [{"atom": "Al172", "bonds_angstrom": {"O228": 1.712, "O253": 1.746, "O217": 1.764, "O212": 1.812}, "bond_angles_degrees": [97.0, 98.2, 105.4, 111.3, 118.0, 123.4], "iao_charge": 1.32, "iao_charge_in_the_clean_stack": 1.34}, {"atom": "Al196", "bonds_angstrom": {"O236": 1.765, "O241": 1.842, "O219": 1.866, "O262": 1.901, "O140": 1.986}, "iao_charge": 1.34, "iao_charge_in_the_clean_stack": 1.32}, {"atom": "Al188", "bonds_angstrom": {"O143": 1.677, "O146": 1.774, "O265": 1.801, "O219": 1.815}, "bond_angles_degrees": [88.3, 105.5, 109.9, 111.5, 114.6, 123.8], "iao_charge": 1.31, "iao_charge_in_the_clean_stack": 1.21}, {"atom": "Zr42", "bonds_angstrom": {"O94": 2.03, "O130": 2.032, "O131": 2.065, "O227": 2.081, "O114": 2.172, "O107": 2.214}, "iao_charge": 1.61, "iao_charge_in_the_clean_stack": 1.64}, {"atom": "O149", "bonds_angstrom": {"Al161": 1.881, "Al180": 1.954, "Hf49": 2.104}, "bond_angles_degrees": [94.9, 101.5, 135.5], "iao_charge": -0.86, "iao_charge_in_the_clean_stack": -0.81}, {"atom": "Zr43", "bonds_angstrom": {"O137": 1.968, "O128": 2.047, "O99": 2.086, "O115": 2.111, "O104": 2.207, "O265": 2.216}, "iao_charge": 1.65, "iao_charge_in_the_clean_stack": 1.62}, {"atom": "O143", "bonds_angstrom": {"Al188": 1.677, "Hf50": 1.895}, "bond_angles_degrees": [155.9], "iao_charge": -0.81, "iao_charge_in_the_clean_stack": -0.77}, {"atom": "Hf49", "bonds_angstrom": {"O139": 2.048, "O125": 2.053, "O115": 2.062, "O149": 2.104, "O141": 2.118, "O107": 2.239}, "iao_charge": 1.61, "iao_charge_in_the_clean_stack": 1.6}], "distances_across_the_defect_angstrom": {"Al196–Al188": 3.19, "Al172–Al188": 5.23, "Al172–Al196": 5.68}, "new_bonds_angstrom": {"Al153–O255": 2.15, "Al155–O265": 2.04, "Al172–O212": 1.81, "Al172–O253": 1.75, "Al196–O262": 1.9, "Al200–O254": 1.81}, "broken_bonds_angstrom": {"Zr42–O149": 3.09, "Zr43–O143": 3.46, "Hf49–O265": 3.64, "O139–Al188": 2.79, "Al152–O212": 2.46, "Al172–O261": 2.72, "Al200–O253": 2.8}, "largest_move_of_a_host_atom_angstrom": {"within 5 Å": 1.91, "beyond": 0.68}, "included_correction_for_periodic_images_eV": 0.19, "near_atoms_angstrom": {"O143": [0.87, -0.07, -1.29], "Al188": [1.89, 0.45, -0.07], "O146": [1.35, 1.91, 0.78], "O219": [2.22, -0.91, 1.09], "Al196": [0.96, -2.26, 1.33], "O140": [1.11, -2.63, -0.62], "Hf50": [0.3, -1.2, -2.7], "O236": [-0.74, -2.72, 1.14], "O235": [-1.19, -2.24, -1.84], "O228": [-2.83, 0.1, 1.47], "O139": [1.25, 2.53, -1.83], "O261": [-2.15, 2.11, -1.57], "O217": [-1.68, 2.8, 0.96], "O241": [0.88, -1.52, 3.01], "O122": [-0.62, 0.39, -3.41], "Al167": [-0.62, -3.39, -0.61], "O265": [3.56, 0.23, -0.71], "Al172": [-3.07, 1.72, 0.96], "O253": [-4.22, 1.63, -0.35], "O262": [1.85, -3.94, 1.3], "O104": [2.13, -0.53, -4.04], "Zr43": [3.95, -0.08, -2.87], "O141": [2.56, 4.19, -0.51], "O212": [-3.86, 2.31, 2.49], "Hf49": [3.01, 3.4, -2.42], "Al161": [3.86, 3.4, 0.55], "O115": [3.29, 1.77, -3.66], "Al180": [5.3, 1.18, -0.44], "O149": [4.56, 2.86, -1.11], "O128": [4.06, -2.1, -3.17], "O227": [-3.14, 4.63, -1.91], "O137": [-5.65, 0.49, -2.08], "O125": [1.83, 4.77, -3.4], "O130": [-4.83, 2.62, -3.39], "O99": [5.08, 0.23, -4.6], "O107": [4.47, 4.07, -3.97], "Zr42": [-4.95, 4.6, -2.94], "O94": [-3.82, 4.91, -4.59], "O131": [5.6, -5.66, -1.33], "O114": [5.51, -4.92, -3.8]}}, "change of HSE06's formation energy in a cell of twice the area, eV": -0.24, "higher_forms_without_the_electronic_search": {"r²SCAN": [{"eV_higher": 0.07, "net_spin_moment_mu_B": 0, "new_bonds_angstrom": {"Al153–O255": 2.17, "Al155–O265": 2.07, "Al172–O212": 1.82, "Al172–O253": 1.75, "Al196–O262": 1.9, "Al200–O254": 1.82}, "broken_bonds_angstrom": {"Zr42–O149": 3.02, "Zr43–O143": 3.62, "Hf49–O265": 3.59, "O139–Al188": 2.73, "Al152–O212": 2.42, "Al172–O261": 2.69, "Al200–O253": 2.79}}, {"eV_higher": 0.47, "net_spin_moment_mu_B": 0, "new_bonds_angstrom": {"O146–Al172": 1.88, "Al161–O265": 2.08, "Al196–O262": 1.93}, "broken_bonds_angstrom": {"Zr43–O265": 2.95, "O146–Al170": 3.04}}]}}, {"charge": "+1", "formation_energy_eV": {"HSE06": 3.12, "HISS": 2.9, "r²SCAN": 4.11}, "in_HSE06": {"net_spin_moment_mu_B": 1, "atoms": [{"atom": "Al172", "bonds_angstrom": {"O228": 1.768, "O217": 1.82, "O261": 1.849}, "bond_angles_degrees": [86.5, 100.8, 117.2], "iao_charge": 0.99, "iao_charge_in_the_clean_stack": 1.34}, {"atom": "Al196", "bonds_angstrom": {"O236": 1.802, "O241": 1.822, "O140": 1.923, "O262": 1.957, "O219": 2.005}, "iao_charge": 1.3, "iao_charge_in_the_clean_stack": 1.32}, {"atom": "Al188", "bonds_angstrom": {"O143": 1.779, "O265": 1.799, "O146": 1.835, "O139": 1.989, "O219": 1.995}, "iao_charge": 1.18, "iao_charge_in_the_clean_stack": 1.21}], "distances_across_the_defect_angstrom": {"Al196–Al188": 3.39, "Al172–Al188": 3.48, "Al172–Al196": 4.02}, "new_bonds_angstrom": {"Al153–O255": 2.22, "Al196–O262": 1.96}, "largest_move_of_a_host_atom_angstrom": {"within 5 Å": 0.75, "beyond": 0.19}, "hirshfeld_spins": {"Al172": 0.47, "Al188": 0.09}, "hyperfine_couplings_MHz": [{"atom": "Al172", "isotope": "Al-27", "isotropic": 892.2, "principal_values": [856.8, 857.0, 962.7]}, {"atom": "O146", "isotope": "O-17", "isotropic": -59.8, "principal_values": [-78.5, -50.6, -50.4]}, {"atom": "O228", "isotope": "O-17", "isotropic": -42.6, "principal_values": [-56.4, -35.9, -35.5]}, {"atom": "O261", "isotope": "O-17", "isotropic": -41.8, "principal_values": [-52.8, -36.4, -36.1]}], "localised_orbitals": [{"eV": 2.37, "spin": "up", "filling": 1.0, "share_on_the_near_atoms": 0.93, "largest_shares": {"Al172": 0.48, "O146": 0.09}}, {"eV": 4.79, "spin": "down", "filling": 0.0, "share_on_the_near_atoms": 0.86, "largest_shares": {"Al172": 0.37, "O146": 0.07, "Al188": 0.07}}], "included_correction_for_periodic_images_eV": 0.08, "near_atoms_angstrom": {"Al172": [-1.47, 1.06, 0.32], "Al188": [1.92, 0.79, -0.42], "O146": [1.2, 1.95, 0.81], "Al196": [0.94, -2.03, 1.2], "O219": [2.38, -0.67, 0.86], "O143": [1.96, -0.4, -1.74], "O140": [1.03, -2.49, -0.66], "O236": [-0.77, -2.58, 1.13], "O261": [-1.95, 1.74, -1.33], "O139": [1.21, 2.16, -1.67], "Hf50": [0.48, -1.33, -2.66], "O228": [-2.74, 0.28, 1.27], "O235": [-1.19, -2.19, -1.83], "O241": [0.93, -1.31, 2.87], "O217": [-1.6, 2.77, 0.93], "O122": [-0.5, 0.26, -3.3], "Al167": [-0.69, -3.36, -0.59], "O265": [3.54, 1.29, -1.0], "O262": [1.81, -3.78, 1.24]}}, "change of HSE06's formation energy in a cell of twice the area, eV": -0.08}, {"charge": "0", "formation_energy_eV": {"HSE06": 6.45, "HISS": 6.92, "r²SCAN": 6.76}, "in_HSE06": {"net_spin_moment_mu_B": 0, "atoms": [{"atom": "Al172", "bonds_angstrom": {"O228": 1.809, "O217": 1.878, "O261": 1.922}, "bond_angles_degrees": [81.9, 94.2, 111.5], "iao_charge": 0.88, "iao_charge_in_the_clean_stack": 1.34}, {"atom": "Al196", "bonds_angstrom": {"O236": 1.85, "O241": 1.86, "O140": 1.927, "O219": 2.059}, "bond_angles_degrees": [81.4, 82.8, 88.3, 94.1, 138.3, 160.9], "iao_charge": 1.0, "iao_charge_in_the_clean_stack": 1.32}, {"atom": "Al188", "bonds_angstrom": {"O143": 1.801, "O265": 1.813, "O146": 1.833, "O219": 1.917, "O139": 1.947}, "iao_charge": 1.15, "iao_charge_in_the_clean_stack": 1.21}], "distances_across_the_defect_angstrom": {"Al196–Al188": 2.88, "Al172–Al196": 2.9, "Al172–Al188": 3.36}, "largest_move_of_a_host_atom_angstrom": {"within 5 Å": 0.19, "beyond": 0.05}, "localised_orbitals": [{"eV": 2.0, "spin": "both", "filling": 1.0, "share_on_the_near_atoms": 0.93, "largest_shares": {"Al172": 0.32, "Al196": 0.24, "O146": 0.08}}], "included_correction_for_periodic_images_eV": 0.0, "near_atoms_angstrom": {"Al196": [0.52, -1.26, 0.92], "Al172": [-1.34, 0.9, 0.35], "Al188": [1.93, 0.85, -0.45], "O146": [1.26, 2.02, 0.79], "O219": [2.42, -0.47, 0.85], "O140": [1.01, -2.41, -0.54], "O143": [2.02, -0.39, -1.75], "O236": [-0.86, -2.47, 1.11], "O261": [-1.89, 1.68, -1.32], "Hf50": [0.5, -1.32, -2.61], "O139": [1.22, 2.17, -1.69], "O228": [-2.74, 0.25, 1.28], "O241": [0.84, -1.13, 2.75], "O235": [-1.16, -2.22, -1.83], "O217": [-1.57, 2.66, 0.95], "O122": [-0.47, 0.25, -3.31], "Al167": [-0.66, -3.35, -0.52], "O265": [3.56, 1.35, -1.07]}}, "change of HSE06's formation energy in a cell of twice the area, eV": 0.0, "higher_forms_without_the_electronic_search": {"r²SCAN": [{"eV_higher": 0.34, "net_spin_moment_mu_B": 0, "new_bonds_angstrom": {"Al172–O274": 1.96, "Al195–O217": 2.02}, "broken_bonds_angstrom": {"Al172–O217": 3.07}}, {"eV_higher": 0.96, "net_spin_moment_mu_B": 0, "new_bonds_angstrom": {"Zr44–O140": 2.23, "Al171–O267": 1.86, "Al172–Al196": 2.78}, "broken_bonds_angstrom": {"O140–Al196": 3.28, "Al171–O236": 3.38}}]}}], "to_add_to_HSE06's_formation_energies_eV": {"with O from amorphous Al₂O₃ that is in equilibrium with the element Al": -5.0}, "agreement_of_the_functionals": {"formation_energies_of_one_sign": "2 of 3"}, "run_times": ["r²SCAN relaxation in our DFT code, 7 runs (284 to 285 atoms): 120 to 501 s each on 16 vCPUs (AMD EPYC, Intel Xeon).", "search of the defect's forms with the learned potential PET-MAD, 2 runs (284 atoms): 191 to 290 s each on 16 vCPUs (Intel Xeon).", "r²SCAN single point with a search for lower states in our DFT code (285 atoms): 318 s on 16 vCPUs (AMD EPYC).", "r²SCAN rough single points on the proposed forms in our DFT code, 2 runs (284 atoms): 133 to 270 s each on 16 vCPUs (AMD EPYC 9755).", "r²SCAN relaxation in our DFT code, 11 runs (284 to 285 atoms): 14 to 32 s each on one H100.", "relaxations with a learned potential, and not DFT, 6 runs (284 atoms): 11 to 19 s each on one shared H100.", "r²SCAN single point with a search for lower states in our DFT code, 3 runs (284 atoms): 17 to 25 s each on one H100.", "HSE06 relaxation in our DFT code (285 atoms): 685 s on 16 vCPUs (AMD EPYC).", "HSE06 single point with a search for lower states in our DFT code (285 atoms): 51 s on one H200.", "HSE06 relaxation in our DFT code, 8 runs (284 to 570 atoms): 20 to 115 s each on one H100.", "HSE06 single point with a search for lower states in our DFT code, 6 runs (284 atoms): 52 to 90 s each on one H100.", "HISS single point with a search for lower states in our DFT code, 3 runs (284 atoms): 64 to 72 s each on one H100.", "HISS single point with a search for lower states in our DFT code (285 atoms): 72 s on one H200.", "TASK single point with a search for lower states in our DFT code, 3 runs (284 atoms): 18 to 26 s each on one H100.", "TASK single point with a search for lower states in our DFT code (285 atoms): 287 s on 16 vCPUs (AMD EPYC)."]}